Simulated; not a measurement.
{"formula": "RbCuMn2Cl8", "space_group": "P-3", "property": "effective masses", "method": {"name": "r²SCAN+U+rVV10 without spin–orbit coupling or phonons, as the bare bands' conductivity masses, averaged over each edge's carriers at 300 K", "program": "The DFT code and BoltzTraP2 26.3.1", "known_error": "We have no test on magnets, whose masses depend strongly on the functional and the U."}, "notes": ["A carrier's mass is the harmonic mean over directions.", "The distance to the next band is the least at one k-point, among the states within 0.1 eV of the edge.", "A density-of-states mass is that of one band with both spins which would hold as many carriers.", "The moments are held in their order, which a real crystal may have lost at 300 K. Another order, even of nearly the same energy, can halve or double a heavy mass.", "These masses can depend strongly on the U, and with the same U two codes differed by a quarter in one of our tests. Real carriers in such a crystal may hop as small polarons, which are left out.", "Coordinates of k are in the reciprocal axes of the conventional cell.", "The remaining notes are on the crystal's structure and ground state.", "r²SCAN binds monovalent Cu in halides too weakly against divalent Cu and the metal, by 0.3 to 0.5 eV for each Cu atom in our tests against measurement. So it makes the real CuCl, CuBr and CuI unstable, and halides with less Cu too stable.", "r²SCAN+U+rVV10 can choose the wrong magnetic order, or give one to a crystal that really has none."], "caution": "Some of these results are doubtful; see the notes after them.", "values": {"electron_mass_mₑ": 1.7, "electron_masses_by_direction_mₑ": {"in the ab plane": 2.1, "along c": 1.2}, "electron_density_of_states_mass_mₑ": 3.4, "effective_density_of_conduction_states_at_300_K_per_cm3": 1.6e+20, "conduction_bottom_at": "near k = (0.13, 0.3, 0.38)", "distance_to_the_next_conduction_band_of_its_spin_eV": 0.04, "distance_to_the_conduction_bottom_of_the_other_spin_eV": 3.88, "hole_mass_mₑ": 2.8, "hole_masses_by_direction_mₑ": {"in the ab plane": 2.2, "along c": 6.1}, "hole_density_of_states_mass_mₑ": 2.5, "effective_density_of_valence_states_at_300_K_per_cm3": 9.8e+19, "valence_top_at": "near k = (0.67, −0.33, 0.4)", "distance_to_the_next_valence_band_of_its_spin_eV": 0.01, "distance_to_the_valence_top_of_the_other_spin_eV": 0.5}, "structure": {"cell": {"a": 6.241, "c": 8.665}, "sites": [["Rb", "1a", 0, 0, 0], ["Cu", "1b", 0, 0, 0.5], ["Mn", "2d", "1/3", "2/3", 0.2727], ["Cl", "2d", "1/3", "2/3", 0.0091], ["Cl", "6g", -0.0243, 0.2936, 0.34]], "relaxed_in": "r²SCAN+U+rVV10 (U = 1.7 eV on Mn)", "starting_structure": "a calculated one from the Alexandria database"}, "ground_state": {"method": "r²SCAN+U+rVV10", "program": "dft", "energy_above_hull_meV_per_atom": 89, "magnetic_order": "ferrimagnetic"}, "notes_on_the_results": {"notes": ["HSE06 puts the valence top at Γ, so the holes' masses may differ from these.", "The gap of these bands, 0.23 eV, is well under HSE06's, 0.76, but HSE06 can overstate the gaps of such compounds, so either may be the nearer.", "The real crystal may be a metal, without these band edges.", "The remaining notes are on the crystal's structure and ground state.", "The crystal has moments on Cu, which has no U, and in our tests on such compounds so narrow a gap in r²SCAN+U+rVV10 was typically a seventh of HSE06's."]}, "run_times": {"this_property": ["r²SCAN+U+rVV10 single point with band energies, 6 runs (12 atoms, 144 k-points, spin-polarised): from 9 s (bands at 1 k-point) to 49 s (bands at 320 k-points) on 16 vCPUs (Intel Xeon), summing to 3.2 min.", "BoltzTraP2, band interpolation and Boltzmann transport (12 atoms, 9 bands, 532 irreducible k-points): 6 s on 4 vCPUs (Intel Xeon).", "Together these used 52 vCPU-minutes."]}}